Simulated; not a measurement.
{"formula": "HoY2Ag3S6", "space_group": "C2/m", "property": "effective masses", "method": {"name": "r²SCAN+rVV10 without spin–orbit coupling or phonons, as the bare bands' conductivity masses, averaged over each edge's carriers at 300 K", "program": "Our DFT code and BoltzTraP2 26.3.1", "known_error": "We have no test with 4f electrons in the core, and in our tests against HSE06 with spin–orbit coupling, r²SCAN's mean masses were 8% off for the electrons of 12 semiconductors and 13% off for the holes of nine, which were mostly too light."}, "notes": ["A carrier's mass is the harmonic mean over directions.", "The distance to the next band is the least at one k-point, among the states within 0.1 eV of the edge.", "Real 4f levels, which are left out, can lie within the gap, and then take the place of a band edge.", "Coordinates of k are in the reciprocal axes of the conventional cell.", "The remaining notes are on the crystal's structure and ground state.", "Ho is calculated as trivalent, with its 4f electrons held in the core, so their moment and levels are left out. Its PAW file is pslibrary's, regenerated with an added f projector that was set by agreement with VASP.", "r²SCAN+rVV10 puts Cu's and Ag's filled d levels too high, so such a compound's gap is typically 0.6 to 1.1 eV too narrow, and can close."], "caution": "The crystal's structure or ground state is in some doubt; see the notes after the results.", "structure": {"cell": {"a": 16.781, "b": 3.985, "c": 7.649, "beta": 99.74}, "sites": [["Ag", "2a", 0, 0, 0], ["Ag", "4i", 0.3332, 0, 0.667], ["Ho", "2c", 0, 0, 0.5], ["Y", "4i", 0.3335, 0, 0.1673], ["S", "4i", 0.1682, 0, 1.0791], ["S", "4i", 0.1643, 0, 0.5864], ["S", "4i", 0.5015, 0, 0.7439]], "relaxed_in": "r²SCAN+rVV10", "starting_structure": "a calculated one from the Alexandria database"}, "values": {"electron_mass_mₑ": 1.2, "electron_masses_by_direction_mₑ": {"along b": 0.88, "at 22° from [101]": 0.92, "at 20° from [10−1]": 3.0}, "electron_density_of_states_mass_mₑ": 2.9, "effective_density_of_conduction_states_at_300_K_per_cm3": 1.2e+20, "conduction_bottom_at": "zone-boundary point k = (1, 0, 0)", "distance_to_the_next_conduction_band_eV": 0.05, "hole_mass_mₑ": 0.65, "hole_masses_by_direction_mₑ": {"at 21° from [10−1]": 0.55, "across that direction": 0.72}, "hole_density_of_states_mass_mₑ": 4.4, "effective_density_of_valence_states_at_300_K_per_cm3": 2.3e+20, "valence_top_at": "near k = (0.63, 0.23, 0.03)", "distance_to_the_next_valence_band_eV": 0.0}, "ground_state": {"method": "r²SCAN+rVV10", "program": "our DFT code", "energy_above_hull_meV_per_atom": 29, "magnetic_order_without_4f_moments": "none"}, "notes_on_the_results": {"notes": ["The valence band comes within 0.02 eV of its top at a point near k = (0.5, 0, −0.53) too.", "The remaining notes are on the crystal's structure and ground state.", "The crystal's relaxation moved far from the starting structure."]}, "run_times": {"this_property": ["Our DFT code, r²SCAN+rVV10 single point with band energies, 5 runs (12 atoms, 36 k-points): from 5 s (bands at 69 k-points) to 10 s (bands at 320 k-points) on 16 vCPUs (AMD EPYC), summing to 39 s.", "Our DFT code, r²SCAN+rVV10 single point with band energies (12 atoms, 36 k-points, bands at 1 k-point): 6 s on 4 vCPUs (AMD EPYC).", "BoltzTraP2, band interpolation and Boltzmann transport (12 atoms, 9 bands, 598 irreducible k-points): 8 s on 4 vCPUs (AMD EPYC).", "Together these used 11 vCPU-minutes."]}}